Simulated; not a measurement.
{"subject": "A step of wet etching: the Sn–O bond of Sn(OH)₂F–OSn(OH)₃, attacked in water by HCl, with 3 further water molecules", "context": "The cluster is a free molecule that stands for one site of SnO₂, with no lattice to hold it. A metal starts with at most four neighbours here, fewer than it has in many solids, and so may react far more easily than its film. Its levels include its uptake of water, which is taken to be fast, so they aren't like for like with a nonmetal's. It can take up only the case's own few waters, which it shares with any second metal, so it may still have too few. The etchant is met in hydrochloric acid and the SC-2 clean. Clusters and etchants are crossed systematically, so this needn't be a workable etch, and one step's rate isn't a film's etch rate.", "cluster_smiles": "[OH][Sn]([OH])([OH])[O:2][Sn:1]([OH])([OH])[F]", "etchant_smiles": "[ClH:3]", "numbered_atoms": "1 is the centre, 2 leaves it, and 3 or an atom like it attacks. Protons on N, O, S and halogens are free to move, so the names are of the starting forms.", "total_charge": 0, "method": {"search": "A learned potential (OrbMol-v2), with a correction for the solvent that we fitted to DFT, searched at random for the complexes, intermediates and saddles, with protons passing directly or by way of the other molecules. It kept only paths on which the named etchant breaks the named bond, though a water may bind the centre too, and which leave the cluster's other bonds whole. So an attack by another of the molecules, on another bond or on a capping group may be faster. It also left out structures with a further bridge to a metal, which can be much lower. Most of that search ran on a quicker network that we taught to copy the potential, which then refined the lowest. A second search tried more of the waters on each metal, and other ways of sharing them and their protons, at the minima and saddles of the likelier paths, and a third did so again at those that then seemed to decide the barrier. DFT converged those that seemed clearly lower, and ωB97M-V chose among them. B3LYP-D4 binds each of a metal's ligands about 10 kJ/mol more weakly than ωB97M-V. That, and its liking for H₃O⁺, were then allowed for in choosing those forms, the paths and the side wells. All structures are closed shells, so no path by way of radicals, or of the solid's own electrons and holes, was searched.", "structures_and_vibrations": "B3LYP-D4 in PySCF, in a C-PCM continuum of water with SMD's radii (but at least 2 Å for metals), then converged the lowest candidates, followed each saddle downhill to both its ends by relaxations in short steps, and gave the vibrations, by differences of its forces. Its basis is def2-SVP on H to F, and def2-TZVP on heavier atoms without the main groups' f functions, with diffuse functions on N, chalcogens and halogens. Every structure, vibration and energy here is from DFT or beyond. ", "energies": "Final energies are single points by PySCF, in the def2-TZVPD basis with density fitting, in SMD's continuum of water at 25 °C, with SMD18's radii for Br and I and at least 2 Å for each metal. Elements past Kr have def2's scalar-relativistic core potentials, and there is no other relativity, no spin–orbit coupling and no counterpoise correction. The second continuum is C-PCM, with 1.2 times the van der Waals radii (1.32 Å for H, and at least 2.4 Å for metals) and no surface tensions. The values in a vacuum are on the same structures. There most ions with two or more negative charges don't bind their last electrons, which only the basis holds in. CCSD(T) is a composite estimate of its basis limit in a vacuum, with ωB97M-V's solvation energy added: Hartree–Fock in quadruple zeta, MP2's correlation extrapolated from triple and quadruple zeta (both by PySCF), and Psi4's DLPNO-CCSD(T) less its local MP2 in triple zeta, with its normal cut-offs, but for a tight one on pairs and looser ones on triples. The bases are jun-cc-pV(n+d)Z for H, B to F and Al to Cl, cc-pwCVnZ for the d block, and aug-cc-pwCVnZ less its highest diffuse shell for the heavier p block, with core potentials from Cu on. The d block's outer cores and the heavier p block's d shells are correlated, and other cores are frozen. On 14 small reactions of ours, the local approximation was 0.014 eV (0.6% of their mean size) from canonical CCSD(T) on average, and at most 0.04 eV (3%), and bound every complex a little too weakly.", "charges_and_bond_orders": "Charges, Wiberg's bond orders (both in intrinsic atomic orbitals) and frontier levels are ωB97M-V's in SMD. Atoms are numbered by their lines in that point's own structure, and angles are in degrees.", "free_energies": "A free energy adds to each method's energy the zero-point and thermal terms of a rigid rotor and harmonic oscillator, with Grimme's free-rotor entropy for soft modes, at 1 mol/L. Each state is the lowest arrangement that was found for it, with no symmetry number or entropy of conformers, so values are for one bond. Changes of conformer and of hydrogen bonds, the moves of protons away from an intermediate's centre or within the reactants' and products' complexes, and a metal's uptake of water are all taken to be fast.", "barriers_and_rates": "The barrier is the largest rise in free energy along the path, from the separate reactants, their complex, or any intermediate that is reached before that rise's top. B3LYP-D4, with estimated thermal terms, judges which minima off the path are so reached. But where such a minimum seemed deep enough to raise the barrier, and its way in lay within about 30 kJ/mol of that top, ωB97M-V at 25 °C settles it for all methods. Every method's barrier is along the path that is lowest by ωB97M-V, which needn't be its own lowest. Rates are Eyring's, with no tunnelling or recrossing. The continuum is that of pure water at 25 °C at every temperature, which is a rough stand-in for a hot or concentrated bath, and its own entropy is counted in the energy. Bringing molecules together costs a gas's entropy here, so a barrier from the separate reactants probably grows too fast with temperature, by roughly 15 kJ/mol in 100 K, and these rates give no reliable activation energy."}, "known_errors": "These calculations missed their check against measurements, in every method. On 31 measured rates of molecules in water, ωB97M-V's barriers are 13 kJ/mol (17%) off on average, which is over a hundredfold in rate. It orders 49 of 53 clearly different pairs of molecules' rates rightly, but its differences are about as far off as the measured ones are large. Against 19 etch rates of Si, Ge and their compounds, each taken as one site's barrier, it's 27 kJ/mol (30%) off, and orders only 16 of 21 clear pairs rightly, so it doesn't predict selectivities. Its 22 activation energies are 30 kJ/mol (51%) too low on average. No molecule tested an oxidation, fluoride's attack on Si, or any bond of Si or Ge but Si–O, and nothing tested HfO₂, ZrO₂, a low-k film or any III–V compound but AlN. For metals, ωB97M-V's barriers are 15 kJ/mol (29%) too low on average for eight exchanges on dissolved Al and Ga. Against nine etch rates of metals' oxides they are 44 (54%) too low, and order only 8 of 14 clear pairs rightly. In our own tests, three new searches in place of the one, with an earlier and less thorough way of following them up, moved 102 barriers by 4 kJ/mol (6%) on average, 13 of them by over 10, and by at most 26. Converging and vibrating the structures again in a triple-zeta basis on every atom moved 21 smaller cases' barriers by 1.2 kJ/mol (1.4%) on average, and by at most 4. The forces leave out the grid's response. Adding it, on a finer grid, moved 34 structures' free energies by 0.3 kJ/mol on average (0.4% of a typical barrier), and by at most 3.", "separate_reactants": {"about": "The zero of every level is the cluster alone at 1 mol/L, and the etchant together with its waters at 1 mol/L, each in the continuum. That leaves out the coming together of Cl⁻ and H₃O⁺ from a dilute bath, whose free energy is +22 kJ/mol by ωB97M-V at 1 mol/L, from three waters round each. Its metal has taken up no more water there, so the other levels include any that it then binds.", "cluster": {"centre": "Sn6", "centre's_charge": 2.08, "centre's_neighbours": [{"atoms": "Sn6–O5", "group": "O(Sn), which leaves", "length_ang": 1.966, "bond_order": 0.71, "charge": -1.02, "hydrogen_bonds_accepted": 0}, {"atoms": "Sn6–O7", "group": "OH", "length_ang": 1.97, "bond_order": 0.73, "charge": -0.92, "hydrogen_bonds_accepted": 0, "angle_from_the_leaving_atom": 111}, {"atoms": "Sn6–O8", "group": "OH", "length_ang": 1.966, "bond_order": 0.74, "charge": -0.9, "hydrogen_bonds_accepted": 0, "angle_from_the_leaving_atom": 115}, {"atoms": "Sn6–F9", "group": "F", "length_ang": 1.958, "bond_order": 0.55, "charge": -0.64, "hydrogen_bonds_accepted": 0, "angle_from_the_leaving_atom": 106}], "highest_filled_eV": -11.564, "lowest_empty_eV": -0.75}, "etchant_with_its_waters": {"molecules": "Cl⁻ + H₃O⁺ + 2 H₂O", "highest_filled_eV": -9.665}}, "mechanism": "binding first: the metal takes a new group, beside its waters or in place of one, and the bond breaks afterwards", "lowest_path_found": [{"point": "the reactants' complex", "molecules": "Sn₂H₁₂O₉F⁺ + Cl⁻", "free_energy_at_25_C_kJ_per_mol": {"ωB97M-V": -102.4, "PBE0-D3(BJ)": -84.7, "r²SCAN-D4": -104.1, "LC-ωPBE-D3(BJ)": -98.2, "ωB97M-V in C-PCM": -112.9}, "energy_without_thermal_terms_by_ωB97M-V_kJ_per_mol": -185.1, "centre": "Sn6", "centre's_charge": 2.04, "centre's_neighbours": [{"atoms": "Sn6–O5", "group": "OH(Sn), which leaves", "length_ang": 2.136, "bond_order": 0.39, "charge": -0.86, "hydrogen_bonds_accepted": 0}, {"atoms": "Sn6–O7", "group": "OH", "length_ang": 2.01, "bond_order": 0.61, "charge": -0.87, "hydrogen_bonds_accepted": 1, "angle_from_the_leaving_atom": 84}, {"atoms": "Sn6–O8", "group": "OH", "length_ang": 2.01, "bond_order": 0.6, "charge": -0.87, "hydrogen_bonds_accepted": 1, "angle_from_the_leaving_atom": 87}, {"atoms": "Sn6–F9", "group": "F", "length_ang": 2.002, "bond_order": 0.49, "charge": -0.67, "hydrogen_bonds_accepted": 0, "angle_from_the_leaving_atom": 176}, {"atoms": "Sn6–O13", "group": "OH", "length_ang": 1.982, "bond_order": 0.71, "charge": -0.92, "hydrogen_bonds_accepted": 0, "angle_from_the_leaving_atom": 90}]}, {"point": "saddle 1", "what": "Between the two ends of its descents, Sn6–Cl10 forms.", "unstable_mode_per_cm": "86i", "that_mode_mostly_changes": ["Sn6–Cl10"], "free_energy_at_25_C_kJ_per_mol": {"ωB97M-V": -87.2, "PBE0-D3(BJ)": -65.2, "r²SCAN-D4": -88.3, "LC-ωPBE-D3(BJ)": -79.8, "ωB97M-V in C-PCM": -97.4}, "energy_without_thermal_terms_by_ωB97M-V_kJ_per_mol": -172.1, "centre": "Sn6", "centre's_charge": 1.98, "centre's_neighbours": [{"atoms": "Sn6–O5", "group": "OH(Sn), which leaves", "length_ang": 2.133, "bond_order": 0.38, "charge": -0.85, "hydrogen_bonds_accepted": 0}, {"atoms": "Sn6–O7", "group": "OH", "length_ang": 2.023, "bond_order": 0.58, "charge": -0.89, "hydrogen_bonds_accepted": 1, "angle_from_the_leaving_atom": 83}, {"atoms": "Sn6–O8", "group": "OH", "length_ang": 1.989, "bond_order": 0.69, "charge": -0.92, "hydrogen_bonds_accepted": 0, "angle_from_the_leaving_atom": 85}, {"atoms": "Sn6–F9", "group": "F", "length_ang": 2.013, "bond_order": 0.48, "charge": -0.67, "hydrogen_bonds_accepted": 0, "angle_from_the_leaving_atom": 176}, {"atoms": "Sn6–Cl10", "group": "Cl", "length_ang": 3.237, "bond_order": 0.16, "charge": -0.73, "hydrogen_bonds_accepted": 2, "angle_from_the_leaving_atom": 71}, {"atoms": "Sn6–O13", "group": "OH", "length_ang": 2.024, "bond_order": 0.58, "charge": -0.86, "hydrogen_bonds_accepted": 1, "angle_from_the_leaving_atom": 93}]}, {"point": "intermediate 1", "what": "an intermediate with the bond whole, and a new group other than water on the metal", "molecules": "Sn₂H₁₂O₉ClF", "free_energy_at_25_C_kJ_per_mol": {"ωB97M-V": -151.2, "PBE0-D3(BJ)": -127.0, "r²SCAN-D4": -152.3, "LC-ωPBE-D3(BJ)": -146.0, "ωB97M-V in C-PCM": -164.6}, "energy_without_thermal_terms_by_ωB97M-V_kJ_per_mol": -228.0, "centre": "Sn6", "centre's_charge": 1.88, "centre's_neighbours": [{"atoms": "Sn6–O5", "group": "OH(Sn), which leaves", "length_ang": 2.139, "bond_order": 0.39, "charge": -0.86, "hydrogen_bonds_accepted": 0}, {"atoms": "Sn6–O7", "group": "OH₂", "length_ang": 2.199, "bond_order": 0.33, "charge": -0.73, "hydrogen_bonds_accepted": 0, "angle_from_the_leaving_atom": 86}, {"atoms": "Sn6–O8", "group": "OH", "length_ang": 2.049, "bond_order": 0.53, "charge": -0.86, "hydrogen_bonds_accepted": 1, "angle_from_the_leaving_atom": 85}, {"atoms": "Sn6–F9", "group": "F", "length_ang": 2.017, "bond_order": 0.46, "charge": -0.68, "hydrogen_bonds_accepted": 0, "angle_from_the_leaving_atom": 172}, {"atoms": "Sn6–Cl10", "group": "Cl", "length_ang": 2.436, "bond_order": 0.65, "charge": -0.52, "hydrogen_bonds_accepted": 0, "angle_from_the_leaving_atom": 93}, {"atoms": "Sn6–O13", "group": "OH", "length_ang": 2.023, "bond_order": 0.61, "charge": -0.95, "hydrogen_bonds_accepted": 0, "angle_from_the_leaving_atom": 89}]}, {"point": "saddle 2", "what": "Between the two ends of its descents, Sn6–O5 breaks.", "unstable_mode_per_cm": "73i", "that_mode_mostly_changes": ["O5–Sn6"], "free_energy_at_25_C_kJ_per_mol": {"ωB97M-V": -101.4, "PBE0-D3(BJ)": -80.8, "r²SCAN-D4": -103.9, "LC-ωPBE-D3(BJ)": -95.7, "ωB97M-V in C-PCM": -113.3}, "energy_without_thermal_terms_by_ωB97M-V_kJ_per_mol": -178.0, "centre": "Sn6", "centre's_charge": 1.87, "centre's_neighbours": [{"atoms": "Sn6–O5", "group": "OH(Sn), which leaves", "length_ang": 3.166, "bond_order": 0.05, "charge": -0.93, "hydrogen_bonds_accepted": 0}, {"atoms": "Sn6–O7", "group": "OH", "length_ang": 2.054, "bond_order": 0.52, "charge": -0.88, "hydrogen_bonds_accepted": 1, "angle_from_the_leaving_atom": 86}, {"atoms": "Sn6–O8", "group": "OH", "length_ang": 2.027, "bond_order": 0.58, "charge": -0.86, "hydrogen_bonds_accepted": 1, "angle_from_the_leaving_atom": 76}, {"atoms": "Sn6–F9", "group": "F", "length_ang": 2.023, "bond_order": 0.46, "charge": -0.68, "hydrogen_bonds_accepted": 0, "angle_from_the_leaving_atom": 83}, {"atoms": "Sn6–Cl10", "group": "Cl", "length_ang": 2.381, "bond_order": 0.74, "charge": -0.46, "hydrogen_bonds_accepted": 0, "angle_from_the_leaving_atom": 174}, {"atoms": "Sn6–O13", "group": "OH", "length_ang": 2.008, "bond_order": 0.63, "charge": -0.91, "hydrogen_bonds_accepted": 1, "angle_from_the_leaving_atom": 62}]}, {"point": "the products' complex", "molecules": "SnH₆O₄ClF + SnH₆O₅", "free_energy_at_25_C_kJ_per_mol": {"ωB97M-V": -119.8, "PBE0-D3(BJ)": -104.0, "r²SCAN-D4": -122.7, "LC-ωPBE-D3(BJ)": -116.8, "ωB97M-V in C-PCM": -129.4}, "energy_without_thermal_terms_by_ωB97M-V_kJ_per_mol": -195.6, "centre": "Sn6", "centre's_charge": 1.89, "centre's_neighbours": [{"atoms": "Sn6–O5", "group": "OH(Sn), which leaves", "length_ang": 6.487, "bond_order": 0, "charge": -0.93, "hydrogen_bonds_accepted": 0}, {"atoms": "Sn6–O7", "group": "OH", "length_ang": 2.034, "bond_order": 0.55, "charge": -0.87, "hydrogen_bonds_accepted": 1}, {"atoms": "Sn6–O8", "group": "OH", "length_ang": 2.015, "bond_order": 0.62, "charge": -0.95, "hydrogen_bonds_accepted": 0}, {"atoms": "Sn6–F9", "group": "F", "length_ang": 2.012, "bond_order": 0.46, "charge": -0.68, "hydrogen_bonds_accepted": 0}, {"atoms": "Sn6–Cl10", "group": "Cl", "length_ang": 2.435, "bond_order": 0.66, "charge": -0.52, "hydrogen_bonds_accepted": 0}, {"atoms": "Sn6–O12", "group": "OH₂", "length_ang": 2.19, "bond_order": 0.34, "charge": -0.73, "hydrogen_bonds_accepted": 0}, {"atoms": "Sn6–O13", "group": "OH₂", "length_ang": 2.183, "bond_order": 0.34, "charge": -0.72, "hydrogen_bonds_accepted": 0}]}], "barrier": {"at_25_C_kJ_per_mol": {"ωB97M-V": 49.8, "PBE0-D3(BJ)": 46.2, "r²SCAN-D4": 48.4, "LC-ωPBE-D3(BJ)": 50.3, "ωB97M-V in C-PCM": 51.3}, "range_over_the_methods_kJ_per_mol": 5.1, "that_range_as_percent_of_ωB97M-V's_barrier": 10, "by_ωB97M-V_it_runs": "from intermediate 1 to saddle 2", "its_parts_by_ωB97M-V_kJ_per_mol": {"energy_in_a_vacuum": 34.9, "the_continuum": 15.2, "zero_point_energy": -1.6, "thermal_enthalpy": -1.9, "minus_T_times_entropy": 3.2}, "the_same_rise_by_the_structures'_B3LYP-D4_kJ_per_mol": 49.4}, "rates": [{"celsius": 25, "barrier_by_ωB97M-V_kJ_per_mol": 49.8, "log10_of_the_rate_per_second_with_1_mol_per_L_of_etchant_with_its_parts_together": {"ωB97M-V": 4.1, "PBE0-D3(BJ)": 4.7, "r²SCAN-D4": 4.3, "LC-ωPBE-D3(BJ)": 4.0, "ωB97M-V in C-PCM": 3.8}}, {"celsius": 80, "barrier_by_ωB97M-V_kJ_per_mol": 50.7, "log10_of_the_rate_per_second_with_1_mol_per_L_of_etchant_with_its_parts_together": {"ωB97M-V": 5.4, "PBE0-D3(BJ)": 5.9, "r²SCAN-D4": 5.6, "LC-ωPBE-D3(BJ)": 5.3, "ωB97M-V in C-PCM": 5.2}}], "net_reaction": {"about": "That bond's reaction with the neutral reagent, between separate molecules in the continuum with no explicit water, each at 1 mol/L but for water, which is pure. Against eight measured equilibria, ωB97M-V's net reactions are 28 kJ/mol (109%) too favourable for the four in which HF replaces a borate's OH, and 6 (47%) off on average for the rest.", "smiles": "Cl + [OH][Sn]([OH])([OH])[O][Sn]([OH])([OH])[F] >> [OH][Sn]([OH])([F])[Cl] + [OH][Sn]([OH])([OH])[OH]", "free_energy_at_25_C_kJ_per_mol": {"ωB97M-V": -59.3, "PBE0-D3(BJ)": -62.9, "r²SCAN-D4": -58.6, "LC-ωPBE-D3(BJ)": -56.6, "CCSD(T)": -53.9, "ωB97M-V in C-PCM": -54.0}, "energy_without_thermal_terms_by_ωB97M-V_kJ_per_mol": -48.1}, "other_saddles_or_held_points": {"about": "These are the structures' own B3LYP-D4 energies, with no thermal terms, above the reactants' complex. None is on the paths above.", "list": [{"between": ["intermediate 1", "an intermediate with the bond whole, and a new group other than water on the metal"], "is_a_saddle": true, "energy_kJ_per_mol": 5.6, "changing_bonds_ang": ["O–H 1.45", "O–H 1.36", "O–H 1.10", "O–H 1.07"]}, {"between": ["the products' complex", "an intermediate with the bond whole, and a new group other than water on the metal"], "is_a_saddle": true, "energy_kJ_per_mol": 15.5, "changing_bonds_ang": ["O–Sn 2.80"]}, {"between": ["intermediate 1", "an intermediate with the bond whole, and a new group other than water on the metal"], "is_a_saddle": true, "energy_kJ_per_mol": 21.4, "changing_bonds_ang": ["O–H 1.20", "O–H 1.22"]}, {"between": ["the reactants' complex", "an intermediate with the bond whole, and a new group other than water on the metal"], "is_a_saddle": true, "energy_kJ_per_mol": 51.0, "changing_bonds_ang": ["Sn–Cl 3.27"]}]}, "starts_in_the_search": 11766, "series": ["M(OH)₂F–OM(OH)₃, in which what changes is the element M", "Sn(OH)₂F–OSn(OH)₃ with each etchant"], "structures_ang": {"the separate cluster": ["O -0.708 2.551 1.496", "Sn 0.516 1.326 0.551", "O 2.090 2.367 -0.033", "O 0.858 -0.186 1.799", "O -0.402 0.440 -0.965", "Sn -0.742 -1.487 -1.156", "O -0.110 -2.466 0.432", "O -2.524 -1.957 -1.842", "F 0.331 -2.078 -2.684", "H -0.805 3.397 1.025", "H 2.650 1.856 -0.644", "H 1.758 -0.177 2.167", "H 0.307 -1.806 1.039", "H -3.220 -1.780 -1.185"], "the reactants' complex": ["O 1.190 -1.557 -0.756", "Sn 0.643 -0.752 1.175", "O 2.052 -1.992 1.849", "O -0.901 -2.331 1.157", "O -0.776 0.311 0.090", "Sn -0.721 1.459 -1.710", "O 0.648 2.542 -0.714", "O 0.063 -0.168 -2.592", "F -0.609 2.633 -3.328", "Cl -3.524 -0.861 0.474", "O 0.093 -0.022 2.959", "O 2.014 0.876 0.716", "O -2.694 1.639 -1.663", "H 2.146 -1.677 -0.890", "H 2.139 -1.914 2.813", "H -0.950 -2.860 1.973", "H 2.431 1.274 1.500", "H 1.583 1.630 0.181", "H -0.609 0.642 2.865", "H 1.099 3.187 -1.284", "H 0.493 0.018 -3.444", "H 0.819 -1.050 -1.563", "H -1.704 -0.008 0.284", "H -1.827 -1.999 0.973", "H -3.097 0.979 -1.063"], "saddle 1": ["O -1.305 1.463 0.422", "Sn 0.056 1.164 -1.223", "O -0.617 2.943 -1.818", "O -1.617 -0.003 -2.042", "O 0.542 -0.718 -0.438", "Sn 0.328 -1.561 1.509", "O 1.601 -0.073 2.017", "O 1.281 -3.136 0.755", "F 0.211 -2.442 3.315", "Cl -2.083 -2.615 -0.376", "O 1.311 0.923 -2.763", "O 1.501 1.849 0.264", "O -1.436 -0.623 1.836", "H -1.105 2.245 0.966", "H -0.156 3.227 -2.625", "H -1.837 -0.833 -1.524", "H 2.385 2.052 -0.088", "H 1.620 1.159 1.011", "H 1.840 0.114 -2.668", "H 1.593 0.142 2.963", "H 1.298 -3.856 1.407", "H -1.406 0.653 1.060", "H 0.550 -1.408 -1.123", "H -2.452 0.479 -2.182", "H -2.104 -1.147 1.345"], "intermediate 1": ["O 0.003 -1.211 2.833", "Sn 1.026 -0.521 1.242", "O 2.795 -1.199 1.927", "O 1.238 1.442 2.315", "O -0.780 0.276 0.435", "Sn -1.655 0.413 -1.511", "O 0.356 0.948 -2.223", "O -1.038 -1.529 -1.731", "F -2.212 0.480 -3.449", "Cl -3.860 -0.224 -0.693", "O 1.946 0.431 -0.306", "O 0.662 -2.239 -0.025", "O -1.901 2.400 -1.227", "H -0.953 -1.112 2.698", "H 2.675 -1.733 2.729", "H 1.325 2.221 1.737", "H 0.436 1.885 -2.467", "H -0.041 -2.020 -0.767", "H 2.802 0.029 -0.522", "H 1.067 0.764 -1.502", "H -0.771 -1.716 -2.645", "H 0.347 -3.026 0.451", "H -1.161 0.949 1.024", "H 0.534 1.652 2.955", "H -2.839 2.641 -1.276"], "saddle 2": ["O 0.009 0.779 3.203", "Sn 0.498 -0.241 1.532", "O -0.225 -2.216 2.354", "O 1.247 1.529 0.514", "O -1.279 -0.008 0.641", "Sn -1.086 0.707 -2.437", "O 0.679 -0.345 -2.411", "O -0.121 2.239 -1.527", "F -2.826 1.675 -2.079", "Cl -1.161 1.110 -4.783", "O 2.335 -0.728 2.181", "O 1.091 -1.466 -0.178", "O -1.951 -1.031 -1.923", "H -0.923 1.046 3.188", "H 0.258 -2.523 3.142", "H 0.712 1.828 -0.312", "H -1.170 -2.234 2.590", "H 0.953 -1.018 -1.104", "H 2.478 -0.380 3.075", "H 1.439 0.227 -2.607", "H -0.739 2.951 -1.290", "H 2.012 -1.773 -0.136", "H -1.499 -0.702 -0.010", "H 2.186 1.501 0.263", "H -2.916 -0.929 -1.886"], "the products' complex": ["O -0.653 -2.018 -0.559", "Sn -1.363 -0.419 -1.874", "O -2.065 0.292 -0.125", "O -2.128 0.982 -3.116", "O -2.223 -1.942 -2.822", "Sn 1.563 0.213 1.986", "O 1.396 -1.457 0.837", "O 1.432 2.064 2.769", "F 3.569 0.234 1.840", "Cl 1.565 -1.004 4.095", "O 0.597 0.027 -2.076", "O -0.626 0.279 2.002", "O 1.508 1.207 0.042", "H 0.171 -1.792 0.019", "H -2.509 1.148 -0.241", "H -1.848 1.875 -2.858", "H 1.679 -2.251 1.319", "H 2.250 2.292 3.240", "H -1.157 0.298 1.127", "H 1.157 0.727 -0.784", "H 0.738 0.632 -2.823", "H -0.979 0.994 2.558", "H 1.105 2.091 0.056", "H -2.721 -1.621 -3.592", "H -0.458 -2.851 -1.019"]}, "run_times": ["search by a learned potential (OrbMol-v2) plus a model of solvation (25 atoms): 474 s on 32 vCPUs (AMD EPYC).", "convergence of saddles, with the descents to their ends, by B3LYP-D4 in C-PCM water, in PySCF, 7 runs (25 atoms): 687 to 3,439 s each on 16 vCPUs (AMD EPYC, Intel Xeon).", "relaxation of the lowest candidates by B3LYP-D4 in C-PCM water, in PySCF, 3 runs (25 atoms): 526 to 808 s each on 16 vCPUs (AMD EPYC).", "search by a learned potential (OrbMol-v2) plus a model of solvation, 6 runs (11 to 25 atoms): 124 to 1,432 s each on 16 vCPUs (AMD EPYC, Intel Xeon).", "vibrations by B3LYP-D4 in C-PCM water, in PySCF, 5 runs (25 atoms): 692 to 935 s each on 32 vCPUs (AMD EPYC, Intel Xeon).", "def2-TZVPD single points in PySCF, in four functionals in SMD water, and in ωB97M-V also in C-PCM and a vacuum, 9 runs (25 atoms): 641 to 1,021 s each on 8 vCPUs (AMD EPYC, Intel Xeon).", "relaxation of the lowest candidates by B3LYP-D4 in C-PCM water, in PySCF (14 atoms): 300 s on 8 vCPUs (AMD EPYC).", "vibrations by B3LYP-D4 in C-PCM water, in PySCF (14 atoms): 251 s on 16 vCPUs (AMD EPYC).", "relaxation of the lowest candidates by B3LYP-D4 in C-PCM water, in PySCF, 4 runs (2 to 11 atoms): 16 to 324 s each on 4 vCPUs (AMD EPYC, Intel Xeon).", "vibrations by B3LYP-D4 in C-PCM water, in PySCF, 4 runs (2 to 11 atoms): 7 to 170 s each on 4 vCPUs (AMD EPYC, Intel Xeon).", "search by a learned potential (OrbMol-v2) plus a model of solvation, 3 runs (2 to 9 atoms): 9 to 143 s each on 4 vCPUs (AMD EPYC, Intel Xeon).", "def2-TZVPD single points in PySCF, in four functionals in SMD water, and in ωB97M-V also in C-PCM and a vacuum, 5 runs (2 to 14 atoms): 9 to 237 s each on 4 vCPUs (AMD EPYC)."]}